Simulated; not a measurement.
{"formula": "Rb4CuGe2O7", "space_group": "P-1", "property": "effective masses", "method": {"name": "r²SCAN without spin–orbit coupling or phonons, as the bare bands' conductivity masses, averaged over each edge's carriers at 300 K", "program": "The DFT code and BoltzTraP2 26.3.1"}, "notes": ["A carrier's mass is the harmonic mean over directions.", "The distance to the next band is the least at one k-point, among the states within 0.1 eV of the edge.", "The moments are held in their order, which a real crystal may have lost at 300 K. Another order, even of nearly the same energy, can halve or double a heavy mass.", "Values are capped at 50 mₑ. A heavier mass is only rough, and the interpolation's noise can make it far too light.", "The remaining notes are on the crystal's structure and ground state.", "r²SCAN can choose the wrong magnetic order, or give one to a crystal that really has none."], "caution": "Some of these results are doubtful; see the notes after them.", "structure": {"cell": {"a": 6.344, "b": 7.263, "c": 7.294, "alpha": 115, "beta": 107.12, "gamma": 98.99}, "sites": [["Rb", "2i", 0.1884, 0.7773, 0.42], ["Rb", "2i", 0.4468, 0.7257, 0.954], ["Cu", "1a", 0, 0, 0], ["Ge", "2i", 0.271, 0.2697, 0.4234], ["O", "1h", 0.5, 0.5, 0.5], ["O", "2i", -0.0024, 0.7412, 0.7512], ["O", "2i", 0.287, 0.2615, 0.6585], ["O", "2i", 0.3019, 0.0454, 0.2177]], "relaxed_in": "r²SCAN", "starting_structure": "a calculated one from the Open Quantum Materials Database"}, "values": {"electron_mass_mₑ": "over 50", "electron_masses_by_direction_mₑ": {"at 17° from [1−10]": "over 50", "at 25° from [110]": "over 50", "normal to the ab plane": "over 50"}, "electron_density_of_states_mass_mₑ": 18, "effective_density_of_conduction_states_at_300_K_per_cm3": 1.9e+21, "distance_to_the_next_conduction_band_of_its_spin_eV": 0.83, "hole_mass_mₑ": "over 50", "hole_masses_by_direction_mₑ": {"at 7° from a": "over 50", "at 18° from b": "over 50", "at 9° from the normal to the ab plane": "over 50"}, "hole_density_of_states_mass_mₑ": 18, "effective_density_of_valence_states_at_300_K_per_cm3": 2e+21, "distance_to_the_next_valence_band_of_its_spin_eV": 0.82}, "ground_state": {"method": "r²SCAN", "program": "dft", "energy_above_hull_meV_per_atom": 21, "magnetic_order": "antiferromagnetic"}, "notes_on_the_results": {"notes": ["Electrons: 110 mₑ at 17° from [1−10], 250 at 25° from [110] and 3300 normal to the ab plane, with a harmonic mean of 220. Their density-of-states mass, with all bands and valleys, is 18.1 mₑ. At the edge's own wavevector, the next band of its spin lies 2.02 eV higher. Among the states within 0.1 eV of the edge, that vertical distance falls to about 0.83 eV.", "Holes: 63 mₑ at 7° from a, 220 at 18° from b and 740 at 9° from the normal to the ab plane, with a harmonic mean of 140. Their density-of-states mass, with all bands and valleys, is 18.5 mₑ. At the edge's own wavevector, the next band of its spin lies 0.87 eV lower. Among the states within 0.1 eV of the edge, that vertical distance falls to about 0.82 eV.", "The gap of these bands, 1.75 eV, is well under HSE06's, 3.92, but HSE06 can overstate the gaps of such compounds, so either may be the nearer.", "The magnetic cell is twice as large as the crystal's primitive cell. That folds the bands, so the next band can be the same one, brought from another wavevector.", "The remaining notes are on the crystal's structure and ground state.", "Without a U, the gap in r²SCAN of a compound with moments on an open d shell can be several times too narrow."], "on_the_method": {"known_error": "We have no test on magnets or on bands as narrow as its electrons' and holes', whose masses depend strongly on the functional, and whose real carriers often hop as small polarons."}}, "run_times": {"this_property": ["r²SCAN single point with band energies, 4 runs (28 atoms, 90 k-points, spin-polarised): from 41 s (bands at 55 k-points) to 4.6 min (bands at 320 k-points) on 16 vCPUs, summing to 9.5 min.", "BoltzTraP2, band interpolation and Boltzmann transport (28 atoms, 4 bands, 55 irreducible k-points): 3 s on 4 vCPUs (AMD EPYC).", "Together these used 2.5 vCPU-hours."]}}